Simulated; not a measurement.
{"formula": "C26H36B10O8", "space_group": "P-1", "property": "spin–orbit splittings at the band edges", "method": {"name": "r²SCAN with spin–orbit coupling", "program": "dft", "known_error": "In our tests on 11 semiconductors with no atom heavier than tellurium, r²SCAN's split-off energies were typically 5% under the measured ones (in Carrier and Wei, arXiv:cond-mat/0403409), while its gaps are usually too narrow, and its spin splittings have had only one test against measurement (Sakano et al., arXiv:1205.3005)."}, "notes": ["The bands, and so the gap, were made self-consistent with spin–orbit coupling, with no atom moved.", "The crystal has an inversion, which with time reversal keeps every level twofold, so no band's spins are split.", "Coordinates of k are in the reciprocal axes of the conventional cell.", "The remaining notes are on the crystal's structure and ground state.", "In a crystal of molecules, the gap in r²SCAN+rVV10 was typically 35 to 45% narrower than by G₀W₀ in our tests."], "values": {"r²SCAN_gap_without_the_coupling_eV": 3.68, "r²SCAN_gap_with_the_coupling_eV": 3.68, "valence_top_at": "zone-boundary point k = (0.5, −0.5, 0.5)", "conduction_bottom_at": "zone-boundary point k = (0, 0.5, 0)", "valence_spin_splitting_meV": 0, "valence_spin_splitting_coefficient_α_eV_Å": 0, "conduction_spin_splitting_meV": 0, "conduction_spin_splitting_coefficient_α_eV_Å": 0}, "structure": {"cell": {"a": 6.887, "b": 10.429, "c": 10.804, "alpha": 111.12, "beta": 95.35, "gamma": 103.35}, "sites": [["C", "2i", 0.0561, 0.4896, 0.3599], ["C", "2i", 0.1191, 0.3474, 0.1306], ["C", "2i", 0.1205, 0.4792, 0.2281], ["C", "2i", 0.1712, 0.1967, 0.9069], ["C", "2i", 0.1841, 0.34, 0.0104], ["C", "2i", 0.1893, 0.6027, 0.2038], ["C", "2i", 0.2043, 0.0698, 0.6828], ["C", "2i", 0.2539, 0.4641, 0.9874], ["C", "2i", 0.2565, 0.5955, 0.0845], ["C", "2i", 0.3134, 0.1016, 0.5781], ["C", "2i", 0.3268, 0.7248, 0.0543], ["C", "2i", 0.3595, 0.0978, 0.2404], ["C", "2i", 0.37, 0.9718, 0.1205], ["H", "2i", 0.0517, 0.7502, 0.4408], ["H", "2i", 0.0416, 0.0174, 0.6434], ["H", "2i", 0.0665, 0.2486, 0.1452], ["H", "2i", 0.1752, 0.764, 0.7306], ["H", "2i", 0.1894, 0.7057, 0.2769], ["H", "2i", 0.2037, 0.0866, 0.2567], ["H", "2i", 0.2538, 0.1735, 0.5432], ["H", "2i", 0.2637, 0.3317, 0.3925], ["H", "2i", 0.2663, 0.0015, 0.7216], ["H", "2i", 0.2659, 0.9559, 0.0304], ["H", "2i", 0.3059, 0.5046, 0.7029], ["H", "2i", 0.2945, 0.0019, 0.4911], ["H", "2i", 0.304, 0.4599, 0.8945], ["H", "2i", 0.4029, 0.6452, 0.4931], ["H", "2i", 0.4114, 0.1943, 0.2204], ["H", "2i", 0.4576, 0.1108, 0.3322], ["H", "2i", 0.4757, 0.1512, 0.6192], ["H", "2i", 0.4768, 0.0179, 0.9007], ["B", "2i", 0.0293, 0.6488, 0.4689], ["B", "2i", 0.1072, 0.6574, 0.6324], ["B", "2i", 0.155, 0.3991, 0.4421], ["B", "2i", 0.1856, 0.5026, 0.6162], ["B", "2i", 0.2397, 0.5883, 0.504], ["O", "2i", 0.1149, 0.085, 0.9214], ["O", "2i", 0.2265, 0.2052, 0.7932], ["O", "2i", 0.3092, 0.8439, 0.1498], ["O", "2i", 0.3922, 0.7226, 0.9533]], "relaxed_in": "r²SCAN+rVV10", "starting_structure": "a measured one from the Crystallography Open Database"}, "ground_state": {"method": "r²SCAN+rVV10", "program": "dft", "energy_above_hull_meV_per_atom": 311, "magnetic_order": "none"}, "notes_on_the_results": {"notes": ["Without the coupling, neither edge is a threefold level that lies clear of the other bands, so no split-off energy is given."]}, "run_times": {"this_property": ["r²SCAN single point, 2 runs (80 atoms): 13 s (16 k-points) and 25 s (60 k-points) on 16 vCPUs.", "r²SCAN single point with band energies, 3 runs (80 atoms, 16 k-points): from 18 s (bands at 15 k-points) to 56 s (bands at 78 k-points) on 16 vCPUs (Intel Xeon), summing to 1.8 min.", "r²SCAN+SOC single point with band energies (80 atoms, 16 k-points, with a search for the band edges over many further k-points): 88 s on 16 vCPUs (Intel Xeon).", "Together these used 62 vCPU-minutes."]}}